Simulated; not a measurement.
{"formula": "Y3PtIn3Sn2", "space_group": "P-62m", "property": "vacancy", "of": {"defect": "In vacancy", "charge": 0}, "method": {"name": "r²SCAN supercell, relaxed in a fixed cell", "program": "dft", "known_error": "In 25 pure metals the vacancy's energy was 0.3 eV from the measured one on average and up to 1.1 eV off; no alloy or metallic compound was checked, and of magnetic compounds only two oxides, whose O vacancies were 0.3 and 0.9 eV too high."}, "notes": ["It is in a supercell of 54 atoms that repeats every 11.6 Å.", "In the compound the chemical potential of In is at most its element's, and wherever it is lower, the vacancy costs less by as much.", "The values leave out spin–orbit coupling."], "structure": {"cell": {"a": 7.586, "c": 4.404}, "sites": [["Y", "3f", 0.392, 0, 0], ["Pt", "1a", 0, 0, 0], ["In", "3g", 0.7641, 0, 0.5], ["Sn", "2d", "1/3", "2/3", 0.5]], "relaxed_in": "r²SCAN", "starting_structure": "a calculated one from the Alexandria database"}, "values": {"formation_energy_with_its_atom_put_in_its_element_eV": 0.56, "the_same_with_no_atom_moved_eV": 0.9, "element_as": "tetragonal In (space group I4/mmm)", "change_of_net_moment_muB": 0.0}, "ground_state": {"method": "r²SCAN", "program": "dft", "energy_above_hull_meV_per_atom": 24, "magnetic_order": "none"}, "notes_on_the_results": {"notes": ["Relaxing moves the nearest atoms: 2 Pt by 0.14 Å outwards; 2 Sn by 0.13 Å inwards; 2 In by 0.22 Å inwards; 4 Y by 0.04 Å inwards.", "A learned potential (PET-OMat) gave DFT its first guess, and found no other low minimum by pushing the atoms around this vacancy."]}, "run_times": {"this_property": ["The learned potential PET-OMat, relaxations of a supercell with a vacancy (53 atoms, 1 defect position): 29 s on 16 vCPUs (AMD EPYC).", "r²SCAN relaxation in a fixed cell, 2 runs (16 k-points): 53 s (53 atoms, 5 steps) and 54 s (54 atoms, 4 steps) on 16 vCPUs (Intel Xeon).", "r²SCAN single point, 4 runs (53 atoms): from 33 s (16 k-points) to 2.2 min (16 k-points, spin-polarised) on 16 vCPUs, summing to 5.5 min.", "r²SCAN single point, 2 runs (9 atoms): 19 s (96 k-points) and 81 s (750 k-points) on 4 vCPUs (Intel Xeon).", "Together these used 2.2 vCPU-hours.", "Its runs, timed or not, include those on the perfect crystal, but not any shared ones behind its element's energy."]}}